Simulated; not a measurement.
{"formula": "Bi2Ti2O7", "space_group": "C2/m", "property": "surface energy and band edges", "of": {"face": "(0 1 0)", "termination": "Bi, with 2 O at 0.36 Å beneath it as cut"}, "method": {"name": "r²SCAN on a slab, with HSE06 for the band edges that are marked so", "program": "dft", "known_error": "In our tests on ten faces, ionisation energies were on average 0.4 eV off in HSE06 and 0.8 in r²SCAN, and up to 1.1 and 1.7 too low (MgO), and seven faces' affinities 0.3 and 0.4 eV off on average, and up to 0.9 and 1.2; the surface energy is untested."}, "notes": ["The cut breaks 10.2 Bi–O (2.53 Å) bonds per nm², for the two new faces together.", "The slab is bare and stoichiometric. A learned potential (PET-OMat) chose its cut and starting positions, from which r²SCAN relaxed it, with its middle held. A reconstruction may have been missed.", "The remaining notes are on the crystal's structure and ground state.", "With spin–orbit coupling a gap in r²SCAN is usually too narrow, so it needn't be nearer the real one than the gap without."], "structure": {"cell": {"a": 7.598, "b": 8.203, "c": 5.18, "beta": 96.2}, "sites": [["Bi", "4g", 0, 0.2845, 0], ["Ti", "4i", 0.2391, 0, 0.4594], ["O", "2c", 0, 0, 0.5], ["O", "4i", 0.3922, 0, 0.7719], ["O", "8j", 0.2254, 0.3279, 0.7408]], "relaxed_in": "r²SCAN", "starting_structure": "a calculated one from the Alexandria database", "slab": {"atoms": 55, "thickness_A": 20.5, "surface_cell": {"a": 5.18, "b": 7.6, "gamma": 83.8}}}, "values": {"surface_energy_J_per_m2": 0.43, "ionisation_energy_eV": 5.75, "electron_affinity_eV": 2.64, "ionisation_energy_hse06_eV": 6.17, "electron_affinity_hse06_eV": 2.31, "gap_at_face_eV": 3.11, "tensile_surface_stress_averaged_over_directions_N_per_m": 0.4, "outer_atoms_move_out_from_slab_middle_A": {"Bi": -0.16}}, "ground_state": {"method": "r²SCAN", "program": "dft", "energy_above_hull_meV_per_atom": 47, "magnetic_order": "none"}, "notes_on_the_results": {"notes": ["The values leave out spin–orbit coupling, which takes the crystal's gap from 3.11 to 2.79 eV, and can move both band edges.", "The remaining notes are on the crystal's structure and ground state.", "Another structure of this formula, one from the Materials Project in space group Pna2_1, lies 29 meV per atom below the crystal.", "Without spin–orbit coupling, a wide gap in r²SCAN of an oxide of Bi is typically within about 10% of the measured edge of absorption."]}, "run_times": {"this_property": ["The learned potential PET-OMat, first guess at the structure, which DFT may not use (11 atoms): 10 s on 4 vCPUs (Intel Xeon).", "The learned potential PET-OMat, screening and relaxations of candidate slabs, 3 runs (at most 128 atoms): from 70 s (1 face) to 11 min (13 faces) on 16 vCPUs (AMD EPYC), summing to 14 min.", "r²SCAN relaxation in a fixed cell, 4 runs (cell with vacuum): from 22 s (33 atoms, 12 k-points, 6 steps) to 27 s (55 atoms, 12 k-points, 5 steps) on 16 vCPUs (AMD EPYC), summing to 96 s.", "r²SCAN single point, 6 runs: from 8 s (11 atoms, 80 k-points) to 66 s (33 atoms, 6 k-points, cell with vacuum) on 4 vCPUs, summing to 2.7 min.", "r²SCAN single point, 2 runs (cell with vacuum): 14 s (55 atoms, 12 k-points) and 16 s (33 atoms, 16 k-points) on 16 vCPUs (AMD EPYC).", "r²SCAN single point with band energies (55 atoms, 12 k-points, bands at 29 k-points, cell with vacuum): 43 s on 16 vCPUs (AMD EPYC).", "r²SCAN single point with band energies, 2 runs (11 atoms, bands at 1 k-point): 8 s (36 k-points) and 8 s (54 k-points) on 4 vCPUs (AMD EPYC).", "HSE06 single point with band energies (11 atoms, 36 k-points, bands at 4 k-points): 13 s on 16 vCPUs (AMD EPYC).", "HSE06 single point (33 atoms, 6 k-points, cell with vacuum): 4.0 min on 16 vCPUs (AMD EPYC).", "Together these used 5.7 vCPU-hours.", "These runs were for 3 cuts of its faces together."]}}